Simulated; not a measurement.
{"guest": "Pt", "face": "θ-CuAl₂(001)", "about": "Pt in place of Al, from the face inwards. That bears on whether it gathers at the face of a growing film of CuAl2, or is buried in it. The face was cut from the crystal with a = 6.04, c = 4.87 Å, with Al outermost.", "method": "Plane-wave PAW DFT in VASP 6.6.1, with its usual datasets at 450 eV. rev-vdW-DF2 made the structures, from the proposals of the learned potential PET-MAD. RPBE, BEEF-vdW and r²SCAN+rVV10 are single points on those, with all lengths scaled to each one's own lattice. The face is an ideal one, in a small cell with no other defect, and energies are electronic unless they say otherwise. The slab is Al48Cu20, 11.9 Å thick with its lowest 24 atoms held, in a cell of 0.73 nm² by 25.7 Å. Its k-mesh is 3×3 for structures and 4×4 shifted for energies, which are extrapolated from a Gaussian smearing of 0.2 eV, and have a dipole correction. The slab's runs have no spin, and each state was tested for a magnet from one start in rev-vdW-DF2. Against rev-vdW-DF2's, lengths are +1.1% in RPBE, +0.4% in BEEF-vdW, -1.1% in r²SCAN+rVV10. The guest is counted from solid Pt, and the atom that it replaces from solid Al, which needn't be in equilibrium with this compound.", "search": "One Al atom was replaced in each of 3 of its planes. At each site, PET-MAD relaxed 32 starts up to 1.5 Å off the site, and DFT the lowest one or two that stayed within 2.4 Å of it and left the other atoms on theirs. Any structure in which whole planes of the film had slid was set aside, even if lower, since these values are for the unfaulted film. The guest may be lower between the atoms, on top of the face, or where a neighbour has filled the site, none of which is sought here, and nor is any barrier.", "known_errors": ["Our check against measurements, mostly quoted ones, had only lone atoms in pure metals, with no halogen and only two on a lattice site. It added the interstitials' zero-point energies. For the deepest H's energy against the enthalpy of solution in the bulk, in 14 cases (H), rev-vdW-DF2 was off by a mean 0.11 eV (24% of their mean size), and by 21% in the changes between them, which met our mark. The first figure is 42% in RPBE, 52% in BEEF-vdW and 23% in r²SCAN+rVV10. For the face's state against the deepest, beside the enthalpy of segregation, in 15 cases (C, S, Si and H), rev-vdW-DF2 was off by a mean 0.29 eV (23% of their mean size), and by 56% in the changes between them, which missed our mark. The first figure is 25% in RPBE, 25% in BEEF-vdW and 30% in r²SCAN+rVV10. Those on a lattice site were off by 0.70 eV (50%) and 0.75 eV (79%), against measurements that we had marked beforehand as weak.", "In random samples, the differences between a case's states and tops moved by a mean 0.01 eV (1% of their mean size) and at most 0.10 eV, in 174 cases, with two more k-points each way in rev-vdW-DF2. Lone atoms' formation energies then moved by a mean 0.01 eV (1% of their mean size) and at most 0.14 eV, in 171 cases. The Bader charges' grid wasn't tested.", "Our DFT code, a second code with its own datasets, differed on the energies between states and tops by a mean 0.02 eV (1% of their mean size) and at most 0.14 eV, in 122 cases, and in r²SCAN+rVV10 by a mean 0.02 eV (1% of their mean size) and at most 0.15 eV, in 122 cases. It didn't repeat the formation energies.", "On lattice sites, a larger slab moved those differences in rev-vdW-DF2 by a mean 0.11 eV (13% of their mean size) and at most 0.53 eV, in 18 cases, and the formation energies by a mean 0.09 eV (5% of their mean size) and at most 0.59 eV, in 20 cases.", "Between the atoms, a larger slab moved those differences in rev-vdW-DF2 by a mean 0.08 eV (4% of their mean size) and at most 0.37 eV, in 9 cases, and the formation energies by a mean 0.05 eV (4% of their mean size) and at most 0.20 eV, in 9 cases.", "With three times the starts, on the same potential, 1 of 119 states and 1 of 15 tops were new or over 0.05 eV lower."], "sites": [{"site_under_the_outermost_atoms_Å": 0.0, "the_guest_lies": "beside or over the vacancy, rather than in it", "formation_energy_eV": {"rev-vdW-DF2": -1.04, "RPBE": -1.19, "BEEF-vdW": -1.16, "r²SCAN+rVV10": -1.17, "range": "0.15 eV, 13% of their mean size", "signs": "agree"}, "energy_over_that_at_4.7_Å_eV": {"rev-vdW-DF2": -0.03, "RPBE": -0.16, "BEEF-vdW": -0.15, "r²SCAN+rVV10": -0.08, "range": "0.13 eV, 124% of their mean size", "signs": "too near zero to tell"}, "in_rev-vdW-DF2": {"move_off_the_site_Å": 0.87, "height_over_the_clean_face's_outermost_atoms_Å": -0.43, "nearest_neighbours_Å": {"Al": [2.46, 2.47, 2.52, 2.59, 2.68], "Cu": [2.68, 2.78]}, "bader_charge_e": -2.34, "largest_move_of_a_film_atom_Å": 0.55, "it_and_its_neighbours_Å": "Pt 0.00 0.00 -0.43; Al 0.61 1.25 -2.46; Al 2.37 -0.18 0.24; Al 0.61 -1.59 -2.29; Al 0.64 2.44 0.18; Al -2.11 -0.16 -2.06; Cu -1.61 2.08 -0.92; Cu -1.48 -2.32 -0.83"}}, {"site_under_the_outermost_atoms_Å": 2.3, "the_guest_lies": "in the site", "formation_energy_eV": {"rev-vdW-DF2": -1.1, "RPBE": -1.12, "BEEF-vdW": -1.08, "r²SCAN+rVV10": -1.17, "range": "0.09 eV, 8% of their mean size", "signs": "agree"}, "energy_over_that_at_4.7_Å_eV": {"rev-vdW-DF2": -0.09, "RPBE": -0.09, "BEEF-vdW": -0.07, "r²SCAN+rVV10": -0.08, "range": "0.02 eV, of values near zero", "signs": "agree"}, "in_rev-vdW-DF2": {"move_off_the_site_Å": 0.42, "height_over_the_clean_face's_outermost_atoms_Å": -2.57, "nearest_neighbours_Å": {"Al": [2.5, 2.68, 2.7, 2.7, 2.8, 3.01, 3.02], "Cu": [2.66, 2.66, 2.89, 2.89]}, "bader_charge_e": -2.06, "largest_move_of_a_film_atom_Å": 0.43, "it_and_its_neighbours_Å": "Pt 0.00 0.00 -2.57; Al 2.48 -0.01 -2.25; Cu -1.09 2.24 -3.50; Cu -1.09 -2.25 -3.50; Al -1.77 -0.01 -4.58; Al 1.03 1.36 -4.66; Al 1.03 -1.37 -4.66; Al -1.60 -0.01 -0.27; Cu -1.05 2.22 -1.04; Cu -1.05 -2.23 -1.05; Al 1.01 1.29 -0.04; Al 1.02 -1.31 -0.05"}}, {"site_under_the_outermost_atoms_Å": 4.7, "the_guest_lies": "in the site", "formation_energy_eV": {"rev-vdW-DF2": -1.01, "RPBE": -1.03, "BEEF-vdW": -1.02, "r²SCAN+rVV10": -1.09, "range": "0.08 eV, 8% of their mean size", "signs": "agree"}, "in_rev-vdW-DF2": {"move_off_the_site_Å": 0.26, "height_over_the_clean_face's_outermost_atoms_Å": -4.71, "nearest_neighbours_Å": {"Al": [2.5, 2.81, 2.81, 2.9, 2.91, 2.92, 2.93], "Cu": [2.72, 2.72, 2.73, 2.73]}, "bader_charge_e": -1.79, "largest_move_of_a_film_atom_Å": 0.22, "it_and_its_neighbours_Å": "Pt 0.00 0.00 -4.71; Al -2.50 0.00 -4.71; Cu 1.03 2.21 -5.91; Cu 1.03 -2.22 -5.91; Cu 1.03 -2.21 -3.50; Cu 1.04 2.21 -3.49; Al 1.70 0.00 -6.95; Al 1.71 0.00 -2.48; Al -1.08 -1.33 -2.37; Al -1.08 1.33 -2.37; Al -1.08 1.34 -7.07; Al -1.08 -1.35 -7.07"}}], "run_times": ["rev-vdW-DF2 single points on a crystal at several volumes in VASP, 3 runs (1 to 6 atoms): 353 to 532 s each on 16 vCPUs (AMD EPYC, Intel Xeon).", "RPBE single points on a crystal at several volumes in VASP, 3 runs (1 to 6 atoms): 19 to 125 s each on 16 vCPUs (AMD EPYC).", "BEEF-vdW single points on a crystal at several volumes in VASP, 3 runs (1 to 6 atoms): 347 to 625 s each on 16 vCPUs (AMD EPYC).", "r²SCAN+rVV10 single points on a crystal at several volumes in VASP, 3 runs (1 to 6 atoms): 100 to 693 s each on 16 vCPUs (AMD EPYC).", "a search with the learned potential PET-MAD, 4 runs (68 atoms): 58 to 96 s each on 16 vCPUs (AMD EPYC, Intel Xeon).", "rev-vdW-DF2 relaxation of a slab in VASP, with the learned potential PET-MAD choosing the steps, 7 runs (68 atoms): 499 to 1,532 s each on 16 vCPUs (AMD EPYC, Intel Xeon).", "rev-vdW-DF2 single point on a slab in VASP, with Bader's charges by critic2, 4 runs (68 atoms): 288 to 480 s each on 16 vCPUs (AMD EPYC, Intel Xeon).", "RPBE, BEEF-vdW and r²SCAN+rVV10 single points on a slab in VASP, 4 runs (68 atoms): 1,636 to 2,288 s each on 16 vCPUs (AMD EPYC, Intel Xeon).", "rev-vdW-DF2 test for spin in VASP, 4 runs (68 atoms): 1,665 to 10,109 s each on 16 vCPUs (AMD EPYC, Intel Xeon)."]}